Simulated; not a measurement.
{"formula": "Sr3Pt7Ag2", "space_group": "R-3m", "property": "plasma frequency and Fermi velocity", "method": {"name": "r²SCAN", "program": "The DFT code and BoltzTraP2 26.3.1", "known_error": "In our tests on 28 metals, its plasma frequencies missed the measured ones by 13% in the median and were mostly too high, most of all in the magnets Fe and FeSn, at 1.7 and 2.6 times the measured."}, "notes": ["BoltzTraP2 interpolated the bands from 663 irreducible k-points. The sums over the Fermi surface are at 300 K, without spin–orbit coupling. The plasma frequency is Drude's, unscreened. All electrons are taken to have one mean free path λ, which isn't calculated. Correlations that make electrons heavier are left out."], "values": {"plasma_frequency_eV": 3.34, "rms_fermi_velocity_1e5_m_per_s": 4.07, "resistivity_times_mean_free_path_1e-16_ohm_m2": 19.6, "lowest_plasma_frequency_eV": 2.56, "highest_plasma_frequency_eV": 3.67, "resistivity_times_mean_free_path_along_best_axis_1e-16_ohm_m2": 17.3, "resistivity_times_mean_free_path_along_worst_axis_1e-16_ohm_m2": 26.7}, "structure": {"cell": {"a": 5.51, "c": 27.013}, "sites": [["Sr", "3a", 0, 0, 0], ["Sr", "6c", 0, 0, 0.1408], ["Pt", "3b", 0, 0, 0.5], ["Pt", "18h", 0.1655, 0.8345, 0.2487], ["Ag", "6c", 0, 0, 0.3332]], "relaxed_in": "r²SCAN", "starting_structure": "a calculated one from the Alexandria database"}, "ground_state": {"method": "r²SCAN", "program": "dft", "energy_above_hull_meV_per_atom": 13, "magnetic_order": "none"}, "notes_on_the_results": {"notes": ["The plasma frequency is 3.67 eV in the ab plane and 2.56 along c, with a root mean square of 3.34. On their own k-mesh, these sums have 0.51 states per eV and atom at the Fermi level.", "The resistivity times λ is 17.3 × 10⁻¹⁶ Ω m² in the ab plane and 26.7 along c, with a harmonic mean of 19.6."]}, "run_times": {"this_property": ["r²SCAN single point with band energies (12 atoms, 196 k-points, bands at 42 k-points): 21 s on 4 vCPUs (AMD EPYC).", "r²SCAN single point with band energies, 6 runs (12 atoms, 196 k-points): from 13 s (bands at 98 k-points) to 30 s (bands at 320 k-points) on 16 vCPUs (AMD EPYC), summing to 2.3 min.", "BoltzTraP2, band interpolation and Boltzmann transport, 4 runs (12 atoms, 7 bands): from 4 s (42 irreducible k-points) to 6 s (663 irreducible k-points) on 4 vCPUs (AMD EPYC), summing to 19 s.", "Together these used 39 vCPU-minutes."]}}